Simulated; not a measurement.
{"formula": "C8H17N5O5Zn", "space_group": "C2", "property": "orbital make-up of the electronic states", "method": {"name": "r²SCAN+rVV10, with Löwdin's projections of the states", "program": "our DFT code", "known_error": "In our tests on 61 crystals, our DFT code and VASP agreed within 0.05 eV on a centre and 1 point on a share nine times in ten, but another choice of orbitals often changes a share by 10 to 60% of itself, and typically moves a centre by 0.1 eV, or by 0.3 for an early metal's d and 0.7 for a metal's p."}, "notes": ["Our DFT code projects the states on free atoms' orbitals, made orthogonal by Löwdin's method, and our own script averages over energy, so counts and shares are approximate.", "A shell's centre is the mean energy of the middle 80% of its filled states, over all its element's atoms, and its marks are the means around their 10% and 90% points. Its count includes its share of the bonds, so a formally empty shell has one too.", "What a shell has below the lowest energy that is counted, as in the 2s bands of N, O and F, is left out, so its count can be short.", "In our tests against measurement (in arXiv:1505.05245 and arXiv:2007.11150), r²SCAN put the d states of Zn and Cd 1.6 to 3.2 eV too high.", "Energies are from the valence-band top, and states are counted down to −12 eV, or −17 for Zn 3d. A shell may have gaps between its marks, so its centre is a mean and needn't be a level. Weight in a distant band can pull a mark far out, and the centre too.", "The shares of the highest filled and the lowest empty state are means over any states that are degenerate with them. Those within 0.3 eV can differ, since a flatter band nearby can outweigh that state.", "The rest of the states lies in shells that aren't named, such as most elements' outer s, or in no orbital, as between the atoms. Most metals' empty p shells aren't projected on, so their neighbours' counts and shares take in part of that weight.", "The remaining notes are on the crystal's structure and ground state.", "In a crystal of molecules, the gap in r²SCAN+rVV10 was typically 35 to 45% narrower than by G₀W₀ in our tests."], "structure": {"cell": {"a": 22.652, "b": 7.621, "c": 6.969, "beta": 90.53}, "sites": [["Zn", "4c", 0.0715, 0.0053, 0.2348], ["C", "4c", 0.05, 0.3913, 0.2015], ["C", "4c", 0.1108, 0.4349, 0.1384], ["C", "4c", 0.1461, 0.2819, 0.0591], ["C", "4c", 0.1595, 0.8735, 0.9909], ["C", "4c", 0.1859, 0.2002, 0.3762], ["C", "4c", 0.1938, 0.0006, 0.1182], ["C", "4c", 0.2183, 0.9033, 0.2953], ["C", "4c", 0.218, 0.0399, 0.4582], ["O", "4c", 0.0075, 0.8536, 0.7739], ["O", "4c", 0.0877, 0.9093, 0.4926], ["O", "4c", 0.1033, 0.8655, 0.0154], ["O", "4c", 0.1347, 0.6113, 0.5858], ["O", "4c", 0.1876, 0.7785, 0.8801], ["N", "4c", 0.0086, 0.5084, 0.2436], ["N", "4c", 0.0282, 0.2298, 0.2267], ["N", "4c", 0.0278, 0.2483, 0.7143], ["N", "4c", 0.0389, 0.4148, 0.7049], ["N", "4c", 0.1556, 0.1385, 0.1986], ["H", "4c", 0.001, 0.7233, 0.2339], ["H", "4c", 0.0399, 0.8636, 0.8677], ["H", "4c", 0.0549, 0.914, 0.5838], ["H", "4c", 0.1055, 0.7897, 0.5144], ["H", "4c", 0.1076, 0.5362, 0.0277], ["H", "4c", 0.1025, 0.5337, 0.6286], ["H", "4c", 0.1239, 0.2272, 0.9325], ["H", "4c", 0.1344, 0.4958, 0.2592], ["H", "4c", 0.1533, 0.6589, 0.7036], ["H", "4c", 0.1535, 0.2556, 0.4744], ["H", "4c", 0.1894, 0.3323, 0.0154], ["H", "4c", 0.19, 0.7918, 0.3298], ["H", "4c", 0.1956, 0.988, 0.5835], ["H", "4c", 0.2174, 0.3028, 0.3376], ["H", "4c", 0.2299, 0.0591, 0.0359], ["H", "4c", 0.2371, 0.5744, 0.5003], ["H", "4c", 0.2378, 0.3517, 0.7327]], "relaxed_in": "r²SCAN+rVV10", "starting_structure": "a measured one from the Crystallography Open Database"}, "values": {"filled_shells": {"Zn 3d": {"electrons_per_atom": 10.0, "centre_eV": -4.5, "lower_mark_eV": -6.1, "upper_mark_eV": -2.7}, "C 2p": {"electrons_per_atom": 2.7, "centre_eV": -4.88, "lower_mark_eV": -9.1, "upper_mark_eV": -2.1}, "O 2p": {"electrons_per_atom": 4.9, "centre_eV": -3.94, "lower_mark_eV": -7.8, "upper_mark_eV": -1.2}, "N 2p": {"electrons_per_atom": 3.4, "centre_eV": -4.22, "lower_mark_eV": -10.0, "upper_mark_eV": -1.1}, "H 1s": {"electrons_per_atom": 0.6, "centre_eV": -5.46, "lower_mark_eV": -9.4, "upper_mark_eV": -2.0}}, "shares_within_0.3_eV_of_the_valence_band_top_percent": {"N 2p": 41, "O 2p": 22, "H 1s": 12, "Zn 3d": 9, "C 2p": 8, "the rest": 7}, "shares_within_0.3_eV_of_the_conduction_band_bottom_percent": {"N 2p": 92, "C 2p": 1, "H 1s": 1, "the rest": 6}, "shares_of_the_highest_filled_state_percent": {"N 2p": 40, "O 2p": 24, "H 1s": 11, "C 2p": 9, "Zn 3d": 8, "the rest": 7}, "shares_of_the_lowest_empty_state_percent": {"N 2p": 89, "C 2p": 2, "H 1s": 1, "the rest": 7}}, "ground_state": {"method": "r²SCAN+rVV10", "program": "our DFT code", "energy_above_hull_meV_per_atom": 160, "magnetic_order": "none"}, "notes_on_the_results": {"notes": ["The remaining notes are on the crystal's structure and ground state.", "Its volume ends 5% smaller than in the measured structure from which it began. The calculation leaves out thermal and zero-point expansion."]}, "run_times": {"this_property": ["Our DFT code, r²SCAN+rVV10 single point with density of states (72 atoms, 4×4×4 k-mesh, 8×8×8 k-mesh for the density of states): 10 min on 16 vCPUs (Intel Xeon)."]}}